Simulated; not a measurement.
{"formula": "TiIr6Zn5", "space_group": "Cmmm", "property": "relaxed structure and formation energy", "method": {"name": "r²SCAN", "program": "our DFT code", "known_error": "On alloys and other crystals with few anions or none in our tests, it missed measured formation enthalpies by 0.05 eV per atom and volumes by 1.5% on average. Its competing phases and elements may have used any of our builds. Put on one zero, their energies agreed within 0.13 meV per atom in nine of ten, but about one magnetic run in fifty ended in another state."}, "notes": ["A learned potential took the relaxation's first steps, and DFT finished it. No distortion of lower symmetry was looked for, except any that an order of spins or orbitals brings, so the crystal may be unstable against one.", "The values with spin–orbit coupling rest on a further run, with no atom moved. All the others leave it out. In our tests on six compounds, our DFT code and VASP differed by 0.01 eV per atom on average in the coupling's effect on the formation energy.", "The hull is built from a list of measured and predicted phases of these elements, in the same method. Most of those were relaxed by a learned potential and then loosely by DFT, which in a few left the potential's cell as it was.", "In our tests the cohesive energies of 22 transition metals missed by 0.4 eV per atom on average, and a compound carries its elements' errors in proportion.", "The states at the Fermi level are averaged over about 0.1 eV.", "A label such as Ir1 counts that element's sites, in the structure's order.", "The formation energy is relative to ω-Ti (lower in r²SCAN than its usual form), fcc Ir and hcp Zn.", "Our list of phases has no other structure of this formula, so none was compared."], "values": {"formation_energy_eV_per_atom": -0.407, "energy_above_hull_meV_per_atom": 42, "cohesive_energy_eV_per_atom": 4.97, "band_gap_eV": 0.0, "states_at_fermi_level_per_eV_per_atom": 0.37, "unenhanced_sommerfeld_coefficient_mJ_per_K2_per_mol_of_atoms": 0.87, "density_g_per_cm3": 15.45, "volume_Å3_per_atom": 13.69, "magnetic_order": "none", "formation_energy_with_spin_orbit_eV_per_atom": -0.387, "band_gap_with_spin_orbit_eV": 0.0, "states_at_fermi_level_with_spin_orbit_per_eV_per_atom": 0.39, "dimensions_of_bonding": 3, "is_polar": false, "nearest_neighbours_Å": {"Ir–Zn": 2.59, "Ti–Ir": 2.62}, "neighbours": {"Ti": "8 Ir at 2.62 Å and 6 Zn (4 at 3.00 and 2 at 3.02 Å)", "Ir1": "6 Zn (2 at 2.59 and 4 at 2.61 Å), 2 Ti at 2.62 Å and 6 Ir (1 at 3.00, 4 at 3.02 and 1 at 3.05 Å)", "Ir2": "7 Zn at 2.61 Å, 1 Ti at 2.62 Å and 6 Ir (2 at 3.00, 3 at 3.02 and 1 at 3.03 Å)", "Zn1": "8 Ir at 2.61 Å, 4 Zn at 3.00 Å and 2 Ti at 3.02 Å", "Zn2": "8 Ir at 2.61 Å, 2 Ti at 3.00 Å and 4 Zn at 3.02 Å", "Zn3": "8 Ir (2 at 2.59 and 6 at 2.61 Å) and 6 Zn (2 at 3.00 and 4 at 3.02 Å)"}, "lowest_mixture_of_other_formulas": [{"formula": "Ir4Zn9", "space_group": "I4/mmm", "share_of_atoms": 0.433, "formation_energy_eV_per_atom": -0.305, "structure_is_from": "our own calculations"}, {"formula": "TiIr3", "space_group": "Pm-3m", "share_of_atoms": 0.333, "formation_energy_eV_per_atom": -0.782, "structure_is_from": "the Materials Project"}, {"formula": "IrZn", "space_group": "C2/m", "share_of_atoms": 0.233, "formation_energy_eV_per_atom": -0.24, "structure_is_from": "OQMD"}], "energy_above_that_mixture_meV_per_atom": 42}, "structure": {"cell": {"a": 4.26, "b": 12.753, "c": 6.048}, "sites": [["Ti", "2a", 0, 0, 0], ["Ir", "4l", 0, 0.5, 0.2518], ["Ir", "8n", 0, 0.1674, 0.2504], ["Zn", "2d", 0, 0, 0.5], ["Zn", "4i", 0, 0.3339, 0], ["Zn", "4j", 0, 0.3342, 0.5]], "relaxed_in": "r²SCAN", "before_relaxation": {"source": "a guess, made by putting other elements into a known structure and scaling its cell", "space_group": "Cmmm", "cell": {"a": 4.303, "b": 12.87, "c": 6.118}, "sites": [["Ti", "2a", 0, 0, 0], ["Ir", "4l", 0, 0.5, 0.25], ["Ir", "8n", 0, 0.1657, 0.2491], ["Zn", "2d", 0, 0, 0.5], ["Zn", "4i", 0, 0.3333, 0], ["Zn", "4j", 0, 0.3332, 0.5]]}}, "notes_on_the_results": {"notes": ["No lower state came from starting with parallel spins."]}, "run_times": {"relaxation_and_ground_state": ["The learned potential PET-MAD, first guess at the structure, which DFT may not use (12 atoms): 9 s on 4 vCPUs (AMD EPYC).", "Our DFT code, r²SCAN single point, 5 runs (12 atoms): from 7 s (192 k-points, light settings) to 17 s (540 k-points) on 4 vCPUs (AMD EPYC), summing to 58 s.", "Our DFT code, r²SCAN relaxation (12 atoms, 216 k-points, 5 steps): 11 s on 16 vCPUs (Intel Xeon).", "Our DFT code, r²SCAN single point with band energies (12 atoms, 270 k-points, bands at 220 k-points): 16 s on 16 vCPUs (Intel Xeon).", "Our DFT code, r²SCAN single point with density of states (12 atoms, 144 k-points, 1,152-point k-mesh for the density of states): 11 s on 16 vCPUs (Intel Xeon).", "Our DFT code, r²SCAN+SOC single point with density of states (12 atoms, 144 k-points, 1,152-point k-mesh for the density of states): 60 s on 16 vCPUs (Intel Xeon).", "Together these used 31 vCPU-minutes."]}}